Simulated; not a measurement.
{"formula": "Mg5Rh6Zn", "space_group": "Immm", "property": "Bader charges", "method": {"name": "r²SCAN, with Bader's analysis of the density", "program": "our DFT code", "known_error": "In our tests on over 100 crystals, our DFT code's and VASP's mean charges of an element differed by 0.01 e in the median, and by about 0.3 e at most, in perchlorates, where our DFT code's match a calculation with all the electrons."}, "notes": ["Sites are numbered by element in the order of the structure's list, and are given only where an element's atoms differ by 0.05 e or more.", "A Bader charge is not an oxidation state: in a salt it's usually smaller, and in an alloy it also counts how the atoms share the space.", "Our own script averages the atoms' charges, and gives any maximum of the density on a bond between two like atoms of a non-metal or metalloid to those atoms.", "Electrons between the atoms, as in an electride, count as an atom's unless the density has a maximum there."], "values": {"mean_charges_e": {"Mg": 1.59, "Rh": -1.38, "Zn": 0.33}, "charges_of_unlike_sites_e": {"Rh1": -1.24, "Rh2": -1.44}, "mean_basin_volumes_Å3": {"Mg": 5.1, "Rh": 22.8, "Zn": 11.6}}, "structure": {"cell": {"a": 4.344, "b": 6.14, "c": 13.027}, "sites": [["Mg", "2a", 0, 0, 0], ["Mg", "4i", 0, 0, 0.3304], ["Mg", "4j", 0.5, 0, 0.1653], ["Rh", "4h", 0, 0.2397, 0.5], ["Rh", "8l", 0, 0.2549, 0.1638], ["Zn", "2d", 0.5, 0, 0.5]], "relaxed_in": "r²SCAN", "starting_structure": "a calculated one from the Alexandria database"}, "ground_state": {"method": "r²SCAN", "program": "our DFT code", "energy_above_hull_meV_per_atom": 0, "magnetic_order": "none"}, "run_times": {"this_property": ["Our DFT code, r²SCAN single point with Bader charges (12 atoms, 540 k-points): 15 s on 16 vCPUs (AMD EPYC)."]}}